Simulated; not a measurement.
{"formula": "Ca2MgGeN", "space_group": "P4/mmm", "property": "relaxed structure and formation energy", "method": {"name": "r²SCAN", "program": "dft", "known_error": "On compounds other than oxides and halides in our tests, it missed measured formation enthalpies by 0.06 eV per atom and volumes by 1.6% on average. Its competing phases and elements may have used any of our builds. Put on one zero, their energies agreed within 0.13 meV per atom in nine of ten, but about one magnetic run in fifty ended in another state."}, "notes": ["A learned potential took the relaxation's first steps, and DFT finished it. No distortion of lower symmetry was looked for, except any that an order of spins or orbitals brings, so the crystal may be unstable against one.", "The hull is built from a list of measured and predicted phases of these elements, in the same method. Most of those were relaxed by a learned potential and then loosely by DFT, which in a few left the potential's cell as it was.", "The states at the Fermi level are averaged over about 0.1 eV.", "The formation energy is relative to fcc Ca, hcp Mg, diamond Ge and N₂ molecules.", "Our list of phases has no other structure of this formula, so none was compared."], "values": {"formation_energy_eV_per_atom": -0.779, "energy_above_hull_meV_per_atom": 79, "cohesive_energy_eV_per_atom": 3.69, "band_gap_eV": 0.0, "states_at_fermi_level_per_eV_per_atom": 0.36, "unenhanced_sommerfeld_coefficient_mJ_per_K2_per_mol_of_atoms": 0.84, "density_g_per_cm3": 3.21, "volume_Å3_per_atom": 19.75, "magnetic_order": "none", "dimensions_of_bonding": 3, "is_polar": false, "nearest_neighbours_Å": {"Mg–N": 2.03, "Ca–N": 2.46, "Ca–Ge": 3.19}, "neighbours": {"Ca": "2 N at 2.46 Å (180° apart), 4 Mg at 3.19 Å and 4 Ge at 3.19 Å", "Mg": "2 N at 2.03 Å (180° apart), 8 Ca at 3.19 Å and 4 Ge at 3.48 Å", "Ge": "8 Ca at 3.19 Å and 4 Mg at 3.48 Å [cuboctahedron]", "N": "2 Mg at 2.03 Å (180° apart) and 4 Ca at 2.46 Å [NMg₂Ca₄ octahedron]"}, "shortest_distances_of_other_pairs_Å": {"Ca–Ca": 3.48}, "lowest_mixture_of_other_formulas": [{"formula": "CaMg2N2", "space_group": "P-3m1", "share_of_atoms": 0.5, "formation_energy_eV_per_atom": -0.98, "structure_is_from": "the Materials Project"}, {"formula": "Ca2Ge", "space_group": "Pnma", "share_of_atoms": 0.3, "formation_energy_eV_per_atom": -0.723, "structure_is_from": "the Materials Project"}, {"formula": "CaGe", "space_group": "Cmcm", "share_of_atoms": 0.2, "formation_energy_eV_per_atom": -0.757, "structure_is_from": "the Materials Project"}], "energy_above_that_mixture_meV_per_atom": 79}, "structure": {"cell": {"a": 4.927, "c": 4.068}, "sites": [["Ca", "2e", 0, 0.5, 0.5], ["Mg", "1a", 0, 0, 0], ["Ge", "1c", 0.5, 0.5, 0], ["N", "1b", 0, 0, 0.5]], "relaxed_in": "r²SCAN", "before_relaxation": {"source": "a calculated one from the Alexandria database", "space_group": "P4/mmm", "cell": {"a": 4.968, "c": 4.085}, "sites": [["Ca", "2e", 0, 0.5, 0.5], ["Mg", "1a", 0, 0, 0], ["Ge", "1c", 0.5, 0.5, 0], ["N", "1b", 0, 0, 0.5]]}}, "notes_on_the_results": {"notes": ["Weak moments appear on a coarse mesh of k-points, but the finest leaves only a net 0.10 μB in its cell of 5 atoms, which counts as a trace."]}, "run_times": {"relaxation_and_ground_state": ["The learned potential PET-MAD, first guess at the structure, which DFT may not use (5 atoms): 13 s on 4 vCPUs (AMD EPYC).", "r²SCAN single point, 12 runs: from 6 s (5 atoms, 96 k-points, spin-polarised) to 31 s (10 atoms, 160 k-points, spin-polarised, light settings) on 4 vCPUs (AMD EPYC), summing to 2.7 min.", "r²SCAN relaxation, 2 runs (5 atoms, 384 k-points, spin-polarised, 5 steps): 15 to 20 s each on 4 vCPUs (AMD EPYC).", "r²SCAN single point with band energies (5 atoms, 432 k-points, bands at 205 k-points): 9 s on 4 vCPUs (AMD EPYC).", "Together these used 15 vCPU-minutes."]}}